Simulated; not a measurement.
{"formula": "LaTe", "space_group": "P6_3/mmc", "property": "Bader charges", "method": {"name": "r²SCAN+rVV10, with Bader's analysis of the density", "program": "our DFT code", "known_error": "In our tests on over 100 crystals, our DFT code's and VASP's mean charges of an element differed by 0.01 e in the median, and by about 0.3 e at most, in perchlorates, where our DFT code's match a calculation with all the electrons."}, "notes": ["A Bader charge is not an oxidation state: in a salt it's usually smaller, and in an alloy it also counts how the atoms share the space.", "Our own script averages the atoms' charges, and gives any maximum of the density on a bond between two like atoms of a non-metal or metalloid to those atoms.", "Electrons between the atoms, as in an electride, count as an atom's unless the density has a maximum there.", "The values leave out spin–orbit coupling."], "values": {"mean_charges_e": {"La": 1.43, "Te": -1.43}, "mean_basin_volumes_Å3": {"La": 25.4, "Te": 43.6}}, "structure": {"cell": {"a": 4.458, "c": 8.017}, "sites": [["La", "2a", 0, 0, 0], ["Te", "2c", "1/3", "2/3", 0.25]], "relaxed_in": "r²SCAN+rVV10", "starting_structure": "a calculated one from the Alexandria database"}, "ground_state": {"method": "r²SCAN+rVV10", "program": "our DFT code", "energy_above_hull_meV_per_atom": 85, "magnetic_order": "none"}, "notes_on_the_results": {"notes": ["The remaining notes are on the crystal's structure and ground state.", "The crystal lies 85 meV per atom above another structure of this formula, a measured one (COD 4344351) in space group Fm-3m."]}, "run_times": {"this_property": ["Our DFT code, r²SCAN+rVV10 single point with Bader charges (4 atoms, 2,025 k-points): 12 s on 4 vCPUs (AMD EPYC)."]}}